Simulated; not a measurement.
{"formula": "SrGa4S7", "space_group": "Pmn2_1", "property": "elastic stiffness", "method": {"name": "r²SCAN, from the stresses under strains of about 1% with the atoms relaxed, at 0 K", "program": "dft", "known_error": "In our tests of r²SCAN on semiconductors and insulators without moments, the bulk modulus was typically 6% from the measured one (167 crystals), and the shear modulus 4%, mostly too high (57)."}, "notes": ["The constants are the independent ones, in Voigt's notation, with x along a and y in the plane of a and b.", "The first three moduli are a polycrystal's, as Hill's means of Reuss's and Voigt's bounds, and they give the sound speeds and the Debye temperature. The hydrostatic bulk modulus is a single crystal's, in the limit of zero pressure. The minimum conductivity is Cahill's estimate of what vibrations alone would carry in the same solid fully disordered, at high temperature, and isn't the crystal's.", "An elastically stable crystal can still have unstable vibrations.", "The remaining notes are on the crystal's structure and ground state.", "The gap in r²SCAN is typically 20 to 30% too narrow, by our tests."], "values": {"bulk_modulus_GPa": 22.7, "shear_modulus_GPa": 13.1, "young_modulus_GPa": 33.0, "poisson_ratio": 0.26, "elastically_stable": true, "elastic_constants_GPa": {"C11": 49.4, "C12": 14.6, "C13": 7.4, "C22": 63.4, "C23": 2.2, "C33": 45.9, "C44": 14.1, "C55": 6.9, "C66": 7.9}, "density_g_per_cm3": 3.52, "hydrostatic_bulk_modulus_GPa": 22.3, "bulk_modulus_bounds_GPa": [22.3, 23.0], "shear_modulus_bounds_GPa": [11.5, 14.7], "universal_anisotropy_index": 1.4, "bulk_over_shear_modulus": 1.73, "young_moduli_along_x_y_z_GPa": [45.0, 59.1, 44.8], "linear_compressibilities_along_x_y_z_per_TPa": [13.9, 11.9, 19.0], "longitudinal_sound_speed_km_per_s": 3.38, "transverse_sound_speed_km_per_s": 1.93, "mean_sound_speed_km_per_s": 2.15, "debye_temperature_K": 224, "minimum_lattice_thermal_conductivity_W_per_m_K": 0.49}, "structure": {"cell": {"a": 14.914, "b": 6.259, "c": 5.973}, "sites": [["Sr", "2a", 0, 0.1143, 0], ["Ga", "4b", 0.1202, 0.6623, 0.3184], ["Ga", "4b", 0.2485, 0.179, 0.3318], ["S", "2a", 0, 0.8493, 0.4411], ["S", "4b", 0.1141, 0.3153, 0.4182], ["S", "4b", 0.1168, 0.7036, 0.9401], ["S", "4b", 0.2484, 0.1774, 0.941]], "relaxed_in": "r²SCAN", "starting_structure": "a calculated one from the Alexandria database"}, "ground_state": {"method": "r²SCAN", "program": "dft", "energy_above_hull_meV_per_atom": 37, "magnetic_order": "none"}, "run_times": {"this_property": ["r²SCAN relaxation in a fixed cell for the elastic constants, 7 runs (24 atoms, 32 k-points): from 14 s (3 steps) to 1.9 min (6 steps) on 16 vCPUs, summing to 4.7 min."]}}